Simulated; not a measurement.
{"formula": "HfO2", "space_group": "Pmn2_1", "property": "band gap", "method": {"name": "HSE06, without phonons or spin–orbit coupling, but for the values that name the coupling", "program": "dft", "known_error": "In our tests on crystals other than halides to which it gave 4 to 6 eV, HSE06 missed 14 measured band gaps by 0.4 eV on average, nearly always too narrow, and 28 edges of absorption by as much, either way."}, "notes": ["HSE06's band edges were sought on its k-mesh, at points where the ground state's bands lie at or near their edges, and where its own levels pointed to a narrower gap. So a place that symmetry doesn't fix is usually taken from those bands, and is only rough.", "The change that spin–orbit coupling makes to the gap is from HSE06 made self-consistent with it.", "Coordinates of k are in the reciprocal axes of the conventional cell."], "values": {"band_gap_eV": 5.47, "gap_type": "indirect", "valence_top_at": "zone-boundary point k = (0, 0.5, 0)", "conduction_bottom_at": "near k = (0.29, 0.49, 0)", "least_direct_gap_eV": 5.8, "least_direct_gap_at": "near k = (0.24, 0.06, 0)", "band_gap_with_spin_orbit_eV": 5.44, "least_direct_gap_with_spin_orbit_eV": 5.68}, "measured": ["Measured on HfO2 (phase not stated): band gap 5.8 eV (approximate).", "Measured on HfO2 (monoclinic, P21/c): band gap 5.8 eV.", "Measured on HfO2 (amorphous): band gap 5.7 eV (electron energy loss spectroscopy).", "Measured on HfO2 (monoclinic, P21/c): smallest direct gap 5.61 eV (powder, 300 K, diffuse reflectance).", "Measured on HfO2 (phase not stated): smallest direct gap 5.9 eV."], "structure": {"cell": {"a": 3.423, "b": 5.161, "c": 3.785}, "sites": [["Hf", "2a", 0, 0.238, 0], ["O", "2a", 0, 0.0554, 0.4931], ["O", "2a", 0, 0.569, 0.3456]], "relaxed_in": "r²SCAN", "starting_structure": "a calculated one from the Open Quantum Materials Database"}, "ground_state": {"method": "r²SCAN", "program": "dft", "energy_above_hull_meV_per_atom": 41, "band_gap_eV": 4.34, "band_gap_with_spin_orbit_eV": 4.3, "magnetic_order": "none"}, "notes_on_the_results": {"notes": ["The remaining notes are on the crystal's structure and ground state.", "The crystal lies 41 meV per atom above another structure of this formula, a measured one (COD 1528988) in space group P2_1/c."]}, "run_times": {"this_property": ["HSE06 single point with band energies, 2 runs (6 atoms): 14 s (90 k-points, bands at 8 k-points) and 14 s (64 k-points, bands at 3 k-points) on 16 vCPUs (Intel Xeon).", "HSE06+SOC single point with band energies (6 atoms, 64 k-points, bands at 3 k-points): 39 s on 16 vCPUs (Intel Xeon).", "Together these used 18 vCPU-minutes."]}}